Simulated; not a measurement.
{"material": "NiAl(110) on Nb₂C(01−11) (anti-CdI₂ structure)", "family": "metal films on conducting carbides and nitrides", "design": {"metal": "NiAl(110)", "substrate": "Nb2C(01-11)"}, "interface": "NiAl(110) on Nb₂C(01−11) (anti-CdI₂ structure)", "metal_structure": "caesium chloride", "model": "A clean film on a clean face, at 0 K. It is strained to a common cell with at least six of its atoms to a layer, and never to a smaller one or a multiple of that, even where the two lattices match, so it usually meets the face at many different sites. The work of adhesion is the work to part them, or twice the metal's surface energy if that is less. The contact angle follows from it by the Young–Dupré equation.", "method": "r²SCAN+rVV10 with PAW at 450 eV, in the DFT code. The learned potential PET-MAD searched for the face's reconstruction and the film's placing, and DFT relaxed the lowest that it found, with the ceramic's lower half held and the film's outer layers rigid. There is no dipole correction. Each material's crystal and surface energy, and an insulator's band edges, were calculated once beforehand, and aren't among this design's timed runs.", "check_against_measurements": {"summary": "The work of adhesion was compared with published wetting, mostly read at second hand (Samsonov 1980, Xiao 1996, Nicholas 1998, Frage 2002, and others). Nearly all is of liquid drops, whose works were divided by 0.78, the median ratio of the liquids' measured tensions to the calculated surface energies. Only six pairs on these crystals were scored, too few for a verdict. Changes between Ag, Cu, Co and Ni on TiN were 0.89 J/m² off, against 1.68 for predicting none. The one change of substrate was 2.7 J/m² off, against a single doubtful angle for Co on ZrN, so the least change is supported only for a change of metal. On TiN and TiC, Ag, Cu, Co and Sn came out 0.5 to 1.2 J/m² too high. Pairs that reacted in the laboratory or were disputed were left out, though some are allowed here, such as Co on TiC. The angle was not scored, and the height is unchecked. Those six are all on the rock salt structure. Two that were found later, Cu on Mo₂C and Ag on Ti₂SnC, were missed by 0.1 and 0.2 J/m². The second was calculated to wet fully, so its value is just twice silver's surface energy. The other structures are unchecked, as are films of Sb, Bi and compounds.", "properties": {"work of adhesion": {"bar": "missed, with an error in a change of 1.30 J/m² where at most 0.45 was allowed, on 4 independent changes where 8 were needed", "least_change_taken_as_resolved": "1.5 J/m²"}}}, "warnings": ["The film is perfectly ordered, and none of its elements is let gather at a face. Its contact angle is only formal."], "work_of_adhesion_J_per_m2": 3.3, "work_to_part_J_per_m2": 3.3, "work_to_part_before_sides_relax_J_per_m2": 3.87, "work_to_part_by_PET_MAD_J_per_m2": 2.71, "given_back_as_sides_relax_J_per_m2": {"film": 0.45, "ceramic": 0.13}, "contact_angle_degrees": 49, "metal_surface_energy_J_per_m2": 2.0, "ceramic_surface_energy_mean_of_both_faces_J_per_m2": 2.74, "first_layer_above_highest_ceramic_atom_angstrom": 2.05, "first_layer_to_nearest_ceramic_atom": {"Al–Nb": {"least_angstrom": 2.58, "mean_angstrom": 2.73, "film_atoms": 6, "film_atoms_near_the_least": 6, "near_means_within_angstrom": 0.35}, "Al–C": {"least_angstrom": 2.25, "mean_angstrom": 2.95, "film_atoms": 6, "film_atoms_near_the_least": 2, "near_means_within_angstrom": 0.35}, "Ni–Nb": {"least_angstrom": 2.46, "mean_angstrom": 2.69, "film_atoms": 6, "film_atoms_near_the_least": 6, "near_means_within_angstrom": 0.35}, "Ni–C": {"least_angstrom": 1.96, "mean_angstrom": 2.96, "film_atoms": 6, "film_atoms_near_the_least": 1, "near_means_within_angstrom": 0.35}}, "in_the_top_angstrom_of_a_cell_of_the_bare_face": "1 C and 2 Nb", "area_angstrom2": 70.8, "film_principal_strains": [0.0345, -0.0119], "angle_as_laid_between_film_shortest_in_plane_bond_and_face_shortest_repeat_degrees": 21.9, "k_mesh": [5, 2, 1], "crystals": ["Nb₂C is indexed in P-3m1, with a = 3.127 Å, c = 4.972 Å, as DFT relaxed it. It started from the Materials Project's entry mp-2318, which PET-MAD relaxed first.", "NiAl is indexed in Pm-3m, with a = 2.857 Å, as DFT relaxed it. It started from the Crystallography Open Database's entry 9008802, which PET-MAD relaxed first."], "structure_relaxed_by_PET_MAD": {"cell_angstrom": [[1.563, 5.661, 0.0], [-10.944, 5.661, 0.0], [0.0, 0.0, 26.633]], "elements": ["Nb", "Nb", "Nb", "Nb", "C", "C", "C", "C", "Nb", "Nb", "Nb", "Nb", "Nb", "Nb", "Nb", "Nb", "C", "C", "C", "C", "Nb", "Nb", "Nb", "Nb", "Nb", "Nb", "Nb", "Nb", "C", "C", "C", "C", "Nb", "Nb", "Nb", "Nb", "Nb", "Nb", "Nb", "Nb", "C", "C", "C", "C", "Nb", "Nb", "Nb", "Nb", "Al", "Al", "Al", "Al", "Al", "Al", "Ni", "Ni", "Ni", "Ni", "Ni", "Ni", "Al", "Al", "Al", "Al", "Al", "Al", "Ni", "Ni", "Ni", "Ni", "Ni", "Ni", "Al", "Al", "Al", "Al", "Al", "Al", "Ni", "Ni", "Ni", "Ni", "Ni", "Ni", "Al", "Al", "Al", "Al", "Al", "Al", "Ni", "Ni", "Ni", "Ni", "Ni", "Ni"], "positions_angstrom": [[-6.254, 6.728, 5.521], [-3.127, 6.728, 5.521], [-9.381, 6.728, 5.521], [-1.564, 1.067, 5.521], [-7.818, 8.199, 5.5], [-4.691, 8.199, 5.5], [-0.0, 2.538, 5.5], [-3.127, 2.538, 5.5], [-6.254, 9.68, 5.826], [-4.69, 4.019, 5.826], [-9.38, 9.68, 5.826], [-1.563, 4.019, 5.826], [-7.817, 8.012, 7.8], [-4.69, 8.012, 7.8], [0.0, 2.35, 7.8], [-3.126, 2.35, 7.8], [-6.254, 9.547, 7.972], [-4.69, 3.886, 7.972], [-9.381, 9.547, 7.972], [-1.563, 3.886, 7.972], [-9.381, 5.413, 8.168], [-6.254, 5.413, 8.168], [0.0, 5.413, 8.168], [-3.127, 5.413, 8.168], [-6.248, 9.333, 10.17], [-4.698, 3.665, 10.177], [-9.379, 9.314, 10.186], [-1.56, 3.672, 10.153], [-9.386, 5.18, 10.38], [-6.258, 5.193, 10.388], [0.006, 5.193, 10.373], [-3.127, 5.192, 10.357], [-7.831, 6.698, 10.517], [-4.697, 6.702, 10.484], [0.005, 1.051, 10.49], [-1.562, 6.705, 10.481], [-9.4, 5.002, 12.569], [-6.223, 5.047, 12.625], [0.028, 5.05, 12.561], [-3.107, 5.018, 12.514], [-7.84, 6.52, 12.726], [-4.647, 6.536, 12.728], [-0.012, 0.902, 12.71], [-1.577, 6.536, 12.715], [-6.213, 7.993, 12.801], [-3.112, 8.071, 12.868], [-9.392, 8.028, 13.0], [-1.553, 2.39, 12.786], [0.559, 6.753, 15.111], [1.221, 9.509, 15.028], [-2.778, 10.452, 15.014], [-6.488, 11.557, 14.909], [-3.472, 7.62, 15.378], [-5.859, 14.343, 15.12], [1.979, 4.833, 15.078], [2.816, 7.659, 15.442], [-1.185, 8.651, 15.084], [-5.066, 9.44, 14.98], [-0.162, 11.687, 14.716], [-4.187, 12.438, 15.221], [2.366, 6.199, 17.166], [3.198, 9.153, 17.166], [-0.724, 10.08, 17.033], [-4.665, 10.948, 17.072], [-1.492, 7.199, 17.091], [-3.874, 13.835, 17.147], [1.584, 10.968, 17.067], [0.832, 8.185, 17.124], [-3.028, 9.137, 17.163], [-6.963, 10.068, 17.087], [-2.362, 11.858, 17.161], [-6.214, 12.844, 17.129], [0.436, 6.734, 19.113], [1.218, 9.565, 19.113], [-2.691, 10.509, 19.113], [-6.6, 11.452, 19.113], [-3.473, 7.678, 19.113], [-5.818, 14.283, 19.113], [2.0, 4.847, 19.113], [2.781, 7.678, 19.113], [-1.127, 8.622, 19.113], [-5.036, 9.565, 19.113], [-0.346, 11.452, 19.113], [-4.254, 12.396, 19.113], [2.39, 6.263, 21.133], [3.172, 9.093, 21.133], [-0.736, 10.037, 21.133], [-4.645, 10.98, 21.133], [-1.518, 7.206, 21.133], [-3.863, 13.811, 21.133], [1.609, 10.98, 21.133], [0.827, 8.15, 21.133], [-3.082, 9.093, 21.133], [-6.99, 10.037, 21.133], [-2.3, 11.924, 21.133], [-6.209, 12.868, 21.133]]}, "structure_relaxed_by_DFT": {"cell_angstrom": [[1.563, 5.661, 0.0], [-10.944, 5.661, 0.0], [0.0, 0.0, 26.633]], "elements": ["Nb", "Nb", "Nb", "Nb", "C", "C", "C", "C", "Nb", "Nb", "Nb", "Nb", "Nb", "Nb", "Nb", "Nb", "C", "C", "C", "C", "Nb", "Nb", "Nb", "Nb", "Nb", "Nb", "Nb", "Nb", "C", "C", "C", "C", "Nb", "Nb", "Nb", "Nb", "Nb", "Nb", "Nb", "Nb", "C", "C", "C", "C", "Nb", "Nb", "Nb", "Nb", "Al", "Al", "Al", "Al", "Al", "Al", "Ni", "Ni", "Ni", "Ni", "Ni", "Ni", "Al", "Al", "Al", "Al", "Al", "Al", "Ni", "Ni", "Ni", "Ni", "Ni", "Ni", "Al", "Al", "Al", "Al", "Al", "Al", "Ni", "Ni", "Ni", "Ni", "Ni", "Ni", "Al", "Al", "Al", "Al", "Al", "Al", "Ni", "Ni", "Ni", "Ni", "Ni", "Ni"], "positions_angstrom": [[-6.254, 6.728, 5.521], [-3.127, 6.728, 5.521], [-9.381, 6.728, 5.521], [-1.564, 1.067, 5.521], [-7.818, 8.199, 5.5], [-4.691, 8.199, 5.5], [-0.0, 2.538, 5.5], [-3.127, 2.538, 5.5], [-6.254, 9.68, 5.826], [-4.69, 4.019, 5.826], [-9.38, 9.68, 5.826], [-1.563, 4.019, 5.826], [-7.817, 8.012, 7.8], [-4.69, 8.012, 7.8], [0.0, 2.35, 7.8], [-3.126, 2.35, 7.8], [-6.254, 9.547, 7.972], [-4.69, 3.886, 7.972], [-9.381, 9.547, 7.972], [-1.563, 3.886, 7.972], [-9.381, 5.413, 8.168], [-6.254, 5.413, 8.168], [0.0, 5.413, 8.168], [-3.127, 5.413, 8.168], [-6.246, 9.347, 10.166], [-4.7, 3.676, 10.174], [-9.374, 9.329, 10.174], [-1.559, 3.686, 10.147], [-9.375, 5.204, 10.37], [-6.256, 5.207, 10.377], [0.01, 5.217, 10.352], [-3.124, 5.211, 10.351], [-7.819, 6.724, 10.544], [-4.69, 6.723, 10.504], [0.018, 1.083, 10.497], [-1.558, 6.733, 10.496], [-9.403, 5.045, 12.549], [-6.226, 5.079, 12.621], [0.045, 5.086, 12.53], [-3.105, 5.043, 12.502], [-7.841, 6.544, 12.754], [-4.654, 6.552, 12.743], [-0.015, 0.933, 12.699], [-1.571, 6.556, 12.702], [-6.206, 8.022, 12.807], [-3.107, 8.094, 12.864], [-9.397, 8.059, 13.019], [-1.563, 2.422, 12.778], [0.604, 6.774, 15.077], [1.2, 9.524, 14.985], [-2.804, 10.436, 14.999], [-6.489, 11.559, 14.9], [-3.477, 7.608, 15.367], [-5.869, 14.364, 15.101], [1.932, 4.804, 15.084], [2.829, 7.675, 15.437], [-1.19, 8.676, 15.074], [-5.08, 9.424, 14.955], [-0.106, 11.779, 14.611], [-4.179, 12.454, 15.202], [2.356, 6.2, 17.14], [3.191, 9.162, 17.155], [-0.731, 10.103, 16.996], [-4.675, 10.95, 17.039], [-1.491, 7.201, 17.054], [-3.881, 13.841, 17.123], [1.576, 10.976, 17.029], [0.82, 8.201, 17.1], [-3.025, 9.14, 17.145], [-6.961, 10.073, 17.068], [-2.396, 11.861, 17.157], [-6.22, 12.849, 17.116], [0.432, 6.74, 19.086], [1.214, 9.57, 19.086], [-2.695, 10.514, 19.086], [-6.604, 11.458, 19.086], [-3.477, 7.683, 19.086], [-5.822, 14.288, 19.086], [1.996, 4.853, 19.086], [2.777, 7.683, 19.086], [-1.131, 8.627, 19.086], [-5.04, 9.57, 19.086], [-0.35, 11.458, 19.086], [-4.258, 12.401, 19.086], [2.386, 6.268, 21.106], [3.168, 9.099, 21.106], [-0.741, 10.042, 21.106], [-4.649, 10.986, 21.106], [-1.522, 7.212, 21.106], [-3.868, 13.816, 21.106], [1.605, 10.986, 21.106], [0.823, 8.155, 21.106], [-3.086, 9.099, 21.106], [-6.994, 10.042, 21.106], [-2.304, 11.929, 21.106], [-6.213, 12.873, 21.106]]}, "notes_on_the_results": {"warnings": ["The ceramic's top, from which the height is taken, is at its highest Nb, and 0.20 Å above the bare face's. Of the atoms in its outer 1 Å, 2 of 8 Nb have risen by 0.13 to 0.22 Å and 2 of 4 C have sunk by 0.12 Å. The rest have kept their heights within 0.1 Å."]}, "run_times": ["search of a film's placings with PET-MAD (96 atoms): 84 s on 16 vCPUs (AMD EPYC).", "r²SCAN+rVV10 relaxation of a slab, 5 runs (48 to 96 atoms): 21 to 289 s each on 16 vCPUs (AMD EPYC)."]}